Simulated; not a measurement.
{"series": "XPS shifts: perfect cells of amorphous In–Ga oxide (In:Ga = 1:5)", "what_changes": "the cell, or the atom", "about": "These values are gathered from the members' own records, and the series may have further members that aren't given here. A pair of members is compared in the methods that have both. The methods disagree on it if two put it in opposite orders, each by more than any stated margin, and it's otherwise too close to tell if one is within that margin. Signs are counted likewise. A percentage is null where the mean size is within the margin. Agreement between methods doesn't show that they're right.", "quantities": [{"quantity": "the binding energy of O 1s less In 3d's, less the same in crystalline In₂O₃, in eV", "methods_and_checks": ["Plane-wave PAW DFT in VASP 6.6.1, with the potentials In_d, Ga_d_GW, Zn, O and H, at 450 eV, in a periodic amorphous cell of about 72 metal atoms, made self-consistent at the one k-point (¼, ¼, ¼). Each run begins with a rough one in PBEsol, which in a charged cell gives a BRMIX warning, as it starts from neutral atoms. Every run is a single point at a structure that r²SCAN relaxed in our DFT code, in a cell that a learned potential had quenched. r²SCAN and LAK are meta-GGAs, and HSE06 is a screened hybrid. A shift is a core electron's binding energy, as XPS sees it, less its element's mean in the perfect cell. An initial-state shift has no hole, and is that of the depth of r²SCAN's 1s level, for the metals too. A shift with the hole comes from the cost in total energy of taking an electron from one atom's O 1s, In 3d, Ga 2p or Zn 2p shell and out of the cell, while the valence electrons relax, without spin, and the atoms and the other core electrons are held. That cost less the 1s level's depth is set against its mean over eight O, or two atoms of that metal, drawn at random from the perfect cell, and the difference is added to the initial-state shift. So a cell's drawn atoms of one element have the same mean shift in every method, and the methods' agreement on the metals is partly by construction. The crystals were relaxed in r²SCAN in VASP, and then run likewise. In, Ga and Zn count as bonded to O within 2.65, 2.35 and 2.5 Å, and to H within 2.45, 2.2 and 2.25, and H to O within 1.3. An initial-state shift can have the wrong sign beside a defect: in our first 450 or so defects, r²SCAN's hole added 0.4 to 1.0 eV at a hydroxyl, and took 0.3 to 1.0 eV from a metal with trapped electrons, 0.2 ± 0.1 from a hydride's metal and 0.1 ± 0.2 from an O beside a vacancy. Beside a charged defect that was alone, with no free carriers, the shifts would be roughly 0.2 eV higher for each positive charge and lower for each negative one, which can be 100% of them, and that isn't added. The few drawn atoms leave the zero of the shifts with a hole unsure by about 0.04 eV, or 8% of a shift of 0.5 eV. In five defects' cells, a cutoff of 600 eV or four k-points moved r²SCAN's shifts by at most 0.01 eV, or 2% of their mean size. Between gases, such shifts were within about 5% of those of PySCF with all electrons, though each metal had only two or three gases. No larger cell was tried, and no second code has repeated a film. Against hydroxyls' measured O 1s shifts in eight crystalline hydroxides and oxyhydroxides, r²SCAN's were 14% (0.16 eV) off on average, mostly too small, which passes our bar of 25%. LAK's and HSE06's were 12% off. In amorphous InGaZnO₄, ZnGa₂O₄ and ZnAl₂O₄, seven separations of O 1s from a metal's line, less the same in that metal's own oxide, were 92% (0.23 eV) off in r²SCAN, which misses that bar, though the sources themselves scatter by 0.1 to 0.3 eV. The shifts of metal–metal bonds in GaSe and InSe had the right sign and were 33% too small, but are too few for a test. No shift at a vacancy or a hydride was checked."], "members": [{"member": "cell 1", "r²SCAN": 0.27, "LAK": 0.28, "HSE06": 0.24}, {"member": "cell 2", "r²SCAN": 0.29, "LAK": 0.3, "HSE06": 0.26}, {"member": "cell 3", "r²SCAN": 0.42, "LAK": 0.43, "HSE06": 0.4}, {"member": "cell 4", "r²SCAN": 0.24, "LAK": 0.27, "HSE06": 0.25}, {"member": "cell 5", "r²SCAN": 0.42, "LAK": 0.44, "HSE06": 0.41}, {"member": "cell 6", "r²SCAN": 0.21, "LAK": 0.21, "HSE06": 0.2}, {"member": "cell 7", "r²SCAN": 0.11, "LAK": 0.1, "HSE06": 0.09}, {"member": "cell 8", "r²SCAN": 0.29, "LAK": 0.3, "HSE06": 0.27}], "agreement": {"margin": 0.05, "all methods": {"on_each_member's_sign": {"agree": 8, "disagree": 0}, "on_each_pair's_order": {"agree": 19, "disagree": 0, "too_close_to_tell": 9}}, "LAK against r²SCAN": {"on_each_member's_sign": {"agree": 8, "disagree": 0}, "on_each_pair's_order": {"agree": 20, "disagree": 0, "too_close_to_tell": 8}, "mean_difference": 0.01, "mean_absolute_difference_as_percent_of_the_mean_size": 4.4, "mean_absolute_difference_in_changes_between_members_as_percent_of_their_mean_size": 11.2}, "HSE06 against r²SCAN": {"on_each_member's_sign": {"agree": 8, "disagree": 0}, "on_each_pair's_order": {"agree": 19, "disagree": 0, "too_close_to_tell": 9}, "mean_difference": -0.0162, "mean_absolute_difference_as_percent_of_the_mean_size": 6.7, "mean_absolute_difference_in_changes_between_members_as_percent_of_their_mean_size": 12.1}}}, {"quantity": "the binding energy of O 1s less Ga 2p's, less the same in crystalline β-Ga₂O₃, in eV", "methods_and_checks": ["Plane-wave PAW DFT in VASP 6.6.1, with the potentials In_d, Ga_d_GW, Zn, O and H, at 450 eV, in a periodic amorphous cell of about 72 metal atoms, made self-consistent at the one k-point (¼, ¼, ¼). Each run begins with a rough one in PBEsol, which in a charged cell gives a BRMIX warning, as it starts from neutral atoms. Every run is a single point at a structure that r²SCAN relaxed in our DFT code, in a cell that a learned potential had quenched. r²SCAN and LAK are meta-GGAs, and HSE06 is a screened hybrid. A shift is a core electron's binding energy, as XPS sees it, less its element's mean in the perfect cell. An initial-state shift has no hole, and is that of the depth of r²SCAN's 1s level, for the metals too. A shift with the hole comes from the cost in total energy of taking an electron from one atom's O 1s, In 3d, Ga 2p or Zn 2p shell and out of the cell, while the valence electrons relax, without spin, and the atoms and the other core electrons are held. That cost less the 1s level's depth is set against its mean over eight O, or two atoms of that metal, drawn at random from the perfect cell, and the difference is added to the initial-state shift. So a cell's drawn atoms of one element have the same mean shift in every method, and the methods' agreement on the metals is partly by construction. The crystals were relaxed in r²SCAN in VASP, and then run likewise. In, Ga and Zn count as bonded to O within 2.65, 2.35 and 2.5 Å, and to H within 2.45, 2.2 and 2.25, and H to O within 1.3. An initial-state shift can have the wrong sign beside a defect: in our first 450 or so defects, r²SCAN's hole added 0.4 to 1.0 eV at a hydroxyl, and took 0.3 to 1.0 eV from a metal with trapped electrons, 0.2 ± 0.1 from a hydride's metal and 0.1 ± 0.2 from an O beside a vacancy. Beside a charged defect that was alone, with no free carriers, the shifts would be roughly 0.2 eV higher for each positive charge and lower for each negative one, which can be 100% of them, and that isn't added. The few drawn atoms leave the zero of the shifts with a hole unsure by about 0.04 eV, or 8% of a shift of 0.5 eV. In five defects' cells, a cutoff of 600 eV or four k-points moved r²SCAN's shifts by at most 0.01 eV, or 2% of their mean size. Between gases, such shifts were within about 5% of those of PySCF with all electrons, though each metal had only two or three gases. No larger cell was tried, and no second code has repeated a film. Against hydroxyls' measured O 1s shifts in eight crystalline hydroxides and oxyhydroxides, r²SCAN's were 14% (0.16 eV) off on average, mostly too small, which passes our bar of 25%. LAK's and HSE06's were 12% off. In amorphous InGaZnO₄, ZnGa₂O₄ and ZnAl₂O₄, seven separations of O 1s from a metal's line, less the same in that metal's own oxide, were 92% (0.23 eV) off in r²SCAN, which misses that bar, though the sources themselves scatter by 0.1 to 0.3 eV. The shifts of metal–metal bonds in GaSe and InSe had the right sign and were 33% too small, but are too few for a test. No shift at a vacancy or a hydride was checked."], "members": [{"member": "cell 1", "r²SCAN": -0.11, "LAK": -0.1, "HSE06": -0.11}, {"member": "cell 2", "r²SCAN": -0.14, "LAK": -0.15, "HSE06": -0.15}, {"member": "cell 3", "r²SCAN": -0.1, "LAK": -0.1, "HSE06": -0.11}, {"member": "cell 4", "r²SCAN": -0.18, "LAK": -0.15, "HSE06": -0.18}, {"member": "cell 5", "r²SCAN": -0.15, "LAK": -0.13, "HSE06": -0.14}, {"member": "cell 6", "r²SCAN": -0.14, "LAK": -0.09, "HSE06": -0.14}, {"member": "cell 7", "r²SCAN": -0.18, "LAK": -0.18, "HSE06": -0.19}, {"member": "cell 8", "r²SCAN": -0.17, "LAK": -0.16, "HSE06": -0.17}], "agreement": {"margin": 0.05, "all methods": {"on_each_member's_sign": {"agree": 8, "disagree": 0}, "on_each_pair's_order": {"agree": 4, "disagree": 0, "too_close_to_tell": 24}}, "LAK against r²SCAN": {"on_each_member's_sign": {"agree": 8, "disagree": 0}, "on_each_pair's_order": {"agree": 4, "disagree": 0, "too_close_to_tell": 24}, "mean_difference": 0.0138, "mean_absolute_difference_as_percent_of_the_mean_size": 11.1, "mean_absolute_difference_in_changes_between_members_as_percent_of_their_mean_size": null}, "HSE06 against r²SCAN": {"on_each_member's_sign": {"agree": 8, "disagree": 0}, "on_each_pair's_order": {"agree": 6, "disagree": 0, "too_close_to_tell": 22}, "mean_difference": -0.0025, "mean_absolute_difference_as_percent_of_the_mean_size": 3.4, "mean_absolute_difference_in_changes_between_members_as_percent_of_their_mean_size": null}}}, {"quantity": "the Ga 2p shift of an atom drawn at random, with the hole, in eV", "methods_and_checks": ["Plane-wave PAW DFT in VASP 6.6.1, with the potentials In_d, Ga_d_GW, Zn, O and H, at 450 eV, in a periodic amorphous cell of about 72 metal atoms, made self-consistent at the one k-point (¼, ¼, ¼). Each run begins with a rough one in PBEsol, which in a charged cell gives a BRMIX warning, as it starts from neutral atoms. Every run is a single point at a structure that r²SCAN relaxed in our DFT code, in a cell that a learned potential had quenched. r²SCAN and LAK are meta-GGAs, and HSE06 is a screened hybrid. A shift is a core electron's binding energy, as XPS sees it, less its element's mean in the perfect cell. An initial-state shift has no hole, and is that of the depth of r²SCAN's 1s level, for the metals too. A shift with the hole comes from the cost in total energy of taking an electron from one atom's O 1s, In 3d, Ga 2p or Zn 2p shell and out of the cell, while the valence electrons relax, without spin, and the atoms and the other core electrons are held. That cost less the 1s level's depth is set against its mean over eight O, or two atoms of that metal, drawn at random from the perfect cell, and the difference is added to the initial-state shift. So a cell's drawn atoms of one element have the same mean shift in every method, and the methods' agreement on the metals is partly by construction. The crystals were relaxed in r²SCAN in VASP, and then run likewise. In, Ga and Zn count as bonded to O within 2.65, 2.35 and 2.5 Å, and to H within 2.45, 2.2 and 2.25, and H to O within 1.3. An initial-state shift can have the wrong sign beside a defect: in our first 450 or so defects, r²SCAN's hole added 0.4 to 1.0 eV at a hydroxyl, and took 0.3 to 1.0 eV from a metal with trapped electrons, 0.2 ± 0.1 from a hydride's metal and 0.1 ± 0.2 from an O beside a vacancy. Beside a charged defect that was alone, with no free carriers, the shifts would be roughly 0.2 eV higher for each positive charge and lower for each negative one, which can be 100% of them, and that isn't added. The few drawn atoms leave the zero of the shifts with a hole unsure by about 0.04 eV, or 8% of a shift of 0.5 eV. In five defects' cells, a cutoff of 600 eV or four k-points moved r²SCAN's shifts by at most 0.01 eV, or 2% of their mean size. Between gases, such shifts were within about 5% of those of PySCF with all electrons, though each metal had only two or three gases. No larger cell was tried, and no second code has repeated a film. Against hydroxyls' measured O 1s shifts in eight crystalline hydroxides and oxyhydroxides, r²SCAN's were 14% (0.16 eV) off on average, mostly too small, which passes our bar of 25%. LAK's and HSE06's were 12% off. In amorphous InGaZnO₄, ZnGa₂O₄ and ZnAl₂O₄, seven separations of O 1s from a metal's line, less the same in that metal's own oxide, were 92% (0.23 eV) off in r²SCAN, which misses that bar, though the sources themselves scatter by 0.1 to 0.3 eV. The shifts of metal–metal bonds in GaSe and InSe had the right sign and were 33% too small, but are too few for a test. No shift at a vacancy or a hydride was checked."], "members": [{"member": "cell 1, Ga 38 (5 O)", "r²SCAN": -0.04, "LAK": -0.04, "HSE06": -0.03}, {"member": "cell 1, Ga 48 (5 O)", "r²SCAN": -0.51, "LAK": -0.52, "HSE06": -0.53}, {"member": "cell 2, Ga 31 (6 O)", "r²SCAN": 0.3, "LAK": 0.33, "HSE06": 0.3}, {"member": "cell 2, Ga 33 (4 O)", "r²SCAN": 0.14, "LAK": 0.11, "HSE06": 0.14}, {"member": "cell 3, Ga 13 (5 O)", "r²SCAN": -0.01, "LAK": -0.01, "HSE06": 0.0}, {"member": "cell 3, Ga 64 (5 O)", "r²SCAN": -0.09, "LAK": -0.08, "HSE06": -0.1}, {"member": "cell 4, Ga 20 (4 O)", "r²SCAN": -0.01, "LAK": -0.01, "HSE06": -0.01}, {"member": "cell 4, Ga 70 (4 O)", "r²SCAN": 0.02, "LAK": 0.03, "HSE06": 0.03}, {"member": "cell 5, Ga 12 (5 O)", "r²SCAN": -0.4, "LAK": -0.41, "HSE06": -0.41}, {"member": "cell 5, Ga 32 (4 O)", "r²SCAN": 0.07, "LAK": 0.08, "HSE06": 0.08}, {"member": "cell 6, Ga 19 (4 O)", "r²SCAN": 0.12, "LAK": 0.12, "HSE06": 0.12}, {"member": "cell 6, Ga 36 (4 O)", "r²SCAN": -0.12, "LAK": -0.13, "HSE06": -0.13}, {"member": "cell 7, Ga 37 (5 O)", "r²SCAN": 0.27, "LAK": 0.28, "HSE06": 0.27}, {"member": "cell 7, Ga 57 (4 O)", "r²SCAN": 0.13, "LAK": 0.12, "HSE06": 0.12}, {"member": "cell 8, Ga 28 (5 O)", "r²SCAN": -0.24, "LAK": -0.25, "HSE06": -0.23}, {"member": "cell 8, Ga 64 (5 O)", "r²SCAN": -0.02, "LAK": -0.01, "HSE06": -0.02}], "agreement": {"margin": 0.05, "all methods": {"on_each_member's_sign": {"agree": 11, "disagree": 0, "too_close_to_tell": 5}, "on_each_pair's_order": {"agree": 101, "disagree": 0, "too_close_to_tell": 19}}, "LAK against r²SCAN": {"on_each_member's_sign": {"agree": 11, "disagree": 0, "too_close_to_tell": 5}, "on_each_pair's_order": {"agree": 101, "disagree": 0, "too_close_to_tell": 19}, "mean_difference": 0.0, "mean_absolute_difference_as_percent_of_the_mean_size": 6.4, "mean_absolute_difference_in_changes_between_members_as_percent_of_their_mean_size": 6.1}, "HSE06 against r²SCAN": {"on_each_member's_sign": {"agree": 11, "disagree": 0, "too_close_to_tell": 5}, "on_each_pair's_order": {"agree": 102, "disagree": 0, "too_close_to_tell": 18}, "mean_difference": -0.000625, "mean_absolute_difference_as_percent_of_the_mean_size": 4.4, "mean_absolute_difference_in_changes_between_members_as_percent_of_their_mean_size": 4.2}}}, {"quantity": "the In 3d shift of an atom drawn at random, with the hole, in eV", "methods_and_checks": ["Plane-wave PAW DFT in VASP 6.6.1, with the potentials In_d, Ga_d_GW, Zn, O and H, at 450 eV, in a periodic amorphous cell of about 72 metal atoms, made self-consistent at the one k-point (¼, ¼, ¼). Each run begins with a rough one in PBEsol, which in a charged cell gives a BRMIX warning, as it starts from neutral atoms. Every run is a single point at a structure that r²SCAN relaxed in our DFT code, in a cell that a learned potential had quenched. r²SCAN and LAK are meta-GGAs, and HSE06 is a screened hybrid. A shift is a core electron's binding energy, as XPS sees it, less its element's mean in the perfect cell. An initial-state shift has no hole, and is that of the depth of r²SCAN's 1s level, for the metals too. A shift with the hole comes from the cost in total energy of taking an electron from one atom's O 1s, In 3d, Ga 2p or Zn 2p shell and out of the cell, while the valence electrons relax, without spin, and the atoms and the other core electrons are held. That cost less the 1s level's depth is set against its mean over eight O, or two atoms of that metal, drawn at random from the perfect cell, and the difference is added to the initial-state shift. So a cell's drawn atoms of one element have the same mean shift in every method, and the methods' agreement on the metals is partly by construction. The crystals were relaxed in r²SCAN in VASP, and then run likewise. In, Ga and Zn count as bonded to O within 2.65, 2.35 and 2.5 Å, and to H within 2.45, 2.2 and 2.25, and H to O within 1.3. An initial-state shift can have the wrong sign beside a defect: in our first 450 or so defects, r²SCAN's hole added 0.4 to 1.0 eV at a hydroxyl, and took 0.3 to 1.0 eV from a metal with trapped electrons, 0.2 ± 0.1 from a hydride's metal and 0.1 ± 0.2 from an O beside a vacancy. Beside a charged defect that was alone, with no free carriers, the shifts would be roughly 0.2 eV higher for each positive charge and lower for each negative one, which can be 100% of them, and that isn't added. The few drawn atoms leave the zero of the shifts with a hole unsure by about 0.04 eV, or 8% of a shift of 0.5 eV. In five defects' cells, a cutoff of 600 eV or four k-points moved r²SCAN's shifts by at most 0.01 eV, or 2% of their mean size. Between gases, such shifts were within about 5% of those of PySCF with all electrons, though each metal had only two or three gases. No larger cell was tried, and no second code has repeated a film. Against hydroxyls' measured O 1s shifts in eight crystalline hydroxides and oxyhydroxides, r²SCAN's were 14% (0.16 eV) off on average, mostly too small, which passes our bar of 25%. LAK's and HSE06's were 12% off. In amorphous InGaZnO₄, ZnGa₂O₄ and ZnAl₂O₄, seven separations of O 1s from a metal's line, less the same in that metal's own oxide, were 92% (0.23 eV) off in r²SCAN, which misses that bar, though the sources themselves scatter by 0.1 to 0.3 eV. The shifts of metal–metal bonds in GaSe and InSe had the right sign and were 33% too small, but are too few for a test. No shift at a vacancy or a hydride was checked."], "members": [{"member": "cell 1, In 1 (5 O)", "r²SCAN": 0.29, "LAK": 0.31, "HSE06": 0.29}, {"member": "cell 1, In 5 (6 O)", "r²SCAN": -0.38, "LAK": -0.4, "HSE06": -0.39}, {"member": "cell 2, In 0 (6 O)", "r²SCAN": 0.07, "LAK": 0.07, "HSE06": 0.07}, {"member": "cell 2, In 9 (6 O)", "r²SCAN": 0.38, "LAK": 0.39, "HSE06": 0.39}, {"member": "cell 3, In 4 (6 O)", "r²SCAN": -0.12, "LAK": -0.12, "HSE06": -0.13}, {"member": "cell 3, In 7 (5 O)", "r²SCAN": 0.21, "LAK": 0.21, "HSE06": 0.22}, {"member": "cell 4, In 6 (6 O)", "r²SCAN": -0.51, "LAK": -0.51, "HSE06": -0.52}, {"member": "cell 4, In 7 (6 O)", "r²SCAN": -0.3, "LAK": -0.29, "HSE06": -0.29}, {"member": "cell 5, In 1 (5 O)", "r²SCAN": 0.1, "LAK": 0.1, "HSE06": 0.1}, {"member": "cell 5, In 5 (6 O)", "r²SCAN": 0.06, "LAK": 0.06, "HSE06": 0.06}, {"member": "cell 6, In 0 (6 O)", "r²SCAN": 0.05, "LAK": 0.05, "HSE06": 0.06}, {"member": "cell 6, In 6 (6 O)", "r²SCAN": -0.03, "LAK": -0.03, "HSE06": -0.04}, {"member": "cell 7, In 0 (5 O)", "r²SCAN": -0.09, "LAK": -0.08, "HSE06": -0.1}, {"member": "cell 7, In 4 (5 O)", "r²SCAN": 0.12, "LAK": 0.11, "HSE06": 0.13}, {"member": "cell 8, In 0 (6 O)", "r²SCAN": -0.26, "LAK": -0.26, "HSE06": -0.28}, {"member": "cell 8, In 3 (6 O)", "r²SCAN": 0.27, "LAK": 0.27, "HSE06": 0.29}], "agreement": {"margin": 0.05, "all methods": {"on_each_member's_sign": {"agree": 14, "disagree": 0, "too_close_to_tell": 2}, "on_each_pair's_order": {"agree": 107, "disagree": 0, "too_close_to_tell": 13}}, "LAK against r²SCAN": {"on_each_member's_sign": {"agree": 14, "disagree": 0, "too_close_to_tell": 2}, "on_each_pair's_order": {"agree": 107, "disagree": 0, "too_close_to_tell": 13}, "mean_difference": 0.00125, "mean_absolute_difference_as_percent_of_the_mean_size": 2.5, "mean_absolute_difference_in_changes_between_members_as_percent_of_their_mean_size": 3.0}, "HSE06 against r²SCAN": {"on_each_member's_sign": {"agree": 14, "disagree": 0, "too_close_to_tell": 2}, "on_each_pair's_order": {"agree": 109, "disagree": 0, "too_close_to_tell": 11}, "mean_difference": 0.0, "mean_absolute_difference_as_percent_of_the_mean_size": 4.3, "mean_absolute_difference_in_changes_between_members_as_percent_of_their_mean_size": 4.2}}}, {"quantity": "the O 1s shift of an atom drawn at random, with the hole, in eV", "methods_and_checks": ["Plane-wave PAW DFT in VASP 6.6.1, with the potentials In_d, Ga_d_GW, Zn, O and H, at 450 eV, in a periodic amorphous cell of about 72 metal atoms, made self-consistent at the one k-point (¼, ¼, ¼). Each run begins with a rough one in PBEsol, which in a charged cell gives a BRMIX warning, as it starts from neutral atoms. Every run is a single point at a structure that r²SCAN relaxed in our DFT code, in a cell that a learned potential had quenched. r²SCAN and LAK are meta-GGAs, and HSE06 is a screened hybrid. A shift is a core electron's binding energy, as XPS sees it, less its element's mean in the perfect cell. An initial-state shift has no hole, and is that of the depth of r²SCAN's 1s level, for the metals too. A shift with the hole comes from the cost in total energy of taking an electron from one atom's O 1s, In 3d, Ga 2p or Zn 2p shell and out of the cell, while the valence electrons relax, without spin, and the atoms and the other core electrons are held. That cost less the 1s level's depth is set against its mean over eight O, or two atoms of that metal, drawn at random from the perfect cell, and the difference is added to the initial-state shift. So a cell's drawn atoms of one element have the same mean shift in every method, and the methods' agreement on the metals is partly by construction. The crystals were relaxed in r²SCAN in VASP, and then run likewise. In, Ga and Zn count as bonded to O within 2.65, 2.35 and 2.5 Å, and to H within 2.45, 2.2 and 2.25, and H to O within 1.3. An initial-state shift can have the wrong sign beside a defect: in our first 450 or so defects, r²SCAN's hole added 0.4 to 1.0 eV at a hydroxyl, and took 0.3 to 1.0 eV from a metal with trapped electrons, 0.2 ± 0.1 from a hydride's metal and 0.1 ± 0.2 from an O beside a vacancy. Beside a charged defect that was alone, with no free carriers, the shifts would be roughly 0.2 eV higher for each positive charge and lower for each negative one, which can be 100% of them, and that isn't added. The few drawn atoms leave the zero of the shifts with a hole unsure by about 0.04 eV, or 8% of a shift of 0.5 eV. In five defects' cells, a cutoff of 600 eV or four k-points moved r²SCAN's shifts by at most 0.01 eV, or 2% of their mean size. Between gases, such shifts were within about 5% of those of PySCF with all electrons, though each metal had only two or three gases. No larger cell was tried, and no second code has repeated a film. Against hydroxyls' measured O 1s shifts in eight crystalline hydroxides and oxyhydroxides, r²SCAN's were 14% (0.16 eV) off on average, mostly too small, which passes our bar of 25%. LAK's and HSE06's were 12% off. In amorphous InGaZnO₄, ZnGa₂O₄ and ZnAl₂O₄, seven separations of O 1s from a metal's line, less the same in that metal's own oxide, were 92% (0.23 eV) off in r²SCAN, which misses that bar, though the sources themselves scatter by 0.1 to 0.3 eV. The shifts of metal–metal bonds in GaSe and InSe had the right sign and were 33% too small, but are too few for a test. No shift at a vacancy or a hydride was checked."], "members": [{"member": "cell 1, O 103 (InGa2)", "r²SCAN": -0.19, "LAK": -0.19, "HSE06": -0.21}, {"member": "cell 1, O 114 (Ga3)", "r²SCAN": -0.22, "LAK": -0.23, "HSE06": -0.23}, {"member": "cell 1, O 125 (Ga3)", "r²SCAN": -0.58, "LAK": -0.57, "HSE06": -0.6}, {"member": "cell 1, O 163 (Ga3)", "r²SCAN": -0.18, "LAK": -0.2, "HSE06": -0.19}, {"member": "cell 1, O 173 (Ga3)", "r²SCAN": 0.32, "LAK": 0.32, "HSE06": 0.33}, {"member": "cell 1, O 177 (Ga3)", "r²SCAN": -0.24, "LAK": -0.24, "HSE06": -0.25}, {"member": "cell 1, O 74 (Ga3)", "r²SCAN": 0.22, "LAK": 0.24, "HSE06": 0.22}, {"member": "cell 1, O 85 (Ga3)", "r²SCAN": 0.76, "LAK": 0.77, "HSE06": 0.8}, {"member": "cell 2, O 113 (Ga3)", "r²SCAN": 0.41, "LAK": 0.41, "HSE06": 0.43}, {"member": "cell 2, O 119 (In2Ga)", "r²SCAN": -0.88, "LAK": -0.87, "HSE06": -0.88}, {"member": "cell 2, O 120 (Ga3)", "r²SCAN": 0.01, "LAK": 0.0, "HSE06": 0.0}, {"member": "cell 2, O 160 (Ga3)", "r²SCAN": -0.19, "LAK": -0.21, "HSE06": -0.19}, {"member": "cell 2, O 164 (Ga3)", "r²SCAN": -0.36, "LAK": -0.37, "HSE06": -0.38}, {"member": "cell 2, O 167 (InGa2)", "r²SCAN": 0.06, "LAK": 0.09, "HSE06": 0.07}, {"member": "cell 2, O 75 (Ga3)", "r²SCAN": -0.34, "LAK": -0.34, "HSE06": -0.35}, {"member": "cell 2, O 97 (Ga3)", "r²SCAN": 0.12, "LAK": 0.11, "HSE06": 0.12}, {"member": "cell 3, O 125 (Ga3)", "r²SCAN": 0.21, "LAK": 0.2, "HSE06": 0.21}, {"member": "cell 3, O 130 (InGa2)", "r²SCAN": -0.08, "LAK": -0.07, "HSE06": -0.08}, {"member": "cell 3, O 148 (InGa2)", "r²SCAN": 0.11, "LAK": 0.12, "HSE06": 0.12}, {"member": "cell 3, O 159 (InGa2)", "r²SCAN": -0.42, "LAK": -0.44, "HSE06": -0.43}, {"member": "cell 3, O 160 (Ga3)", "r²SCAN": -0.1, "LAK": -0.1, "HSE06": -0.09}, {"member": "cell 3, O 167 (Ga3)", "r²SCAN": 0.09, "LAK": 0.09, "HSE06": 0.08}, {"member": "cell 3, O 88 (Ga3)", "r²SCAN": 0.19, "LAK": 0.2, "HSE06": 0.19}, {"member": "cell 3, O 90 (Ga3)", "r²SCAN": -0.1, "LAK": -0.09, "HSE06": -0.1}, {"member": "cell 4, O 118 (Ga3)", "r²SCAN": 0.38, "LAK": 0.38, "HSE06": 0.4}, {"member": "cell 4, O 119 (InGa2)", "r²SCAN": -0.09, "LAK": -0.09, "HSE06": -0.11}, {"member": "cell 4, O 136 (Ga3)", "r²SCAN": -0.01, "LAK": -0.01, "HSE06": -0.01}, {"member": "cell 4, O 153 (InGa2)", "r²SCAN": -0.55, "LAK": -0.58, "HSE06": -0.57}, {"member": "cell 4, O 162 (Ga3)", "r²SCAN": 0.95, "LAK": 0.97, "HSE06": 0.98}, {"member": "cell 4, O 173 (Ga3)", "r²SCAN": -0.22, "LAK": -0.22, "HSE06": -0.24}, {"member": "cell 4, O 78 (InGa2)", "r²SCAN": -0.1, "LAK": -0.09, "HSE06": -0.1}, {"member": "cell 4, O 96 (In2Ga2)", "r²SCAN": 0.01, "LAK": 0.0, "HSE06": 0.02}, {"member": "cell 5, O 102 (Ga3)", "r²SCAN": -0.11, "LAK": -0.11, "HSE06": -0.12}, {"member": "cell 5, O 124 (Ga3)", "r²SCAN": 0.58, "LAK": 0.6, "HSE06": 0.61}, {"member": "cell 5, O 130 (Ga3)", "r²SCAN": -0.25, "LAK": -0.26, "HSE06": -0.25}, {"member": "cell 5, O 157 (Ga3)", "r²SCAN": 0.03, "LAK": 0.0, "HSE06": 0.02}, {"member": "cell 5, O 158 (InGa2)", "r²SCAN": 0.12, "LAK": 0.12, "HSE06": 0.11}, {"member": "cell 5, O 167 (Ga3)", "r²SCAN": 0.52, "LAK": 0.52, "HSE06": 0.53}, {"member": "cell 5, O 169 (Ga2)", "r²SCAN": -0.7, "LAK": -0.69, "HSE06": -0.73}, {"member": "cell 5, O 99 (InGa2)", "r²SCAN": 0.16, "LAK": 0.15, "HSE06": 0.16}, {"member": "cell 6, O 101 (InGa2)", "r²SCAN": -0.35, "LAK": -0.35, "HSE06": -0.36}, {"member": "cell 6, O 102 (InGa2)", "r²SCAN": 0.26, "LAK": 0.26, "HSE06": 0.27}, {"member": "cell 6, O 119 (InGa3)", "r²SCAN": 0.4, "LAK": 0.41, "HSE06": 0.42}, {"member": "cell 6, O 132 (InGa2)", "r²SCAN": -0.04, "LAK": -0.06, "HSE06": -0.04}, {"member": "cell 6, O 135 (Ga3)", "r²SCAN": 0.46, "LAK": 0.47, "HSE06": 0.48}, {"member": "cell 6, O 179 (InGa2)", "r²SCAN": 0.21, "LAK": 0.23, "HSE06": 0.21}, {"member": "cell 6, O 74 (InGa2)", "r²SCAN": -0.54, "LAK": -0.54, "HSE06": -0.54}, {"member": "cell 6, O 80 (Ga3)", "r²SCAN": 0.05, "LAK": 0.04, "HSE06": 0.03}, {"member": "cell 7, O 104 (Ga3)", "r²SCAN": 0.62, "LAK": 0.63, "HSE06": 0.65}, {"member": "cell 7, O 109 (In2Ga)", "r²SCAN": 0.01, "LAK": 0.0, "HSE06": 0.02}, {"member": "cell 7, O 134 (Ga3)", "r²SCAN": -0.39, "LAK": -0.42, "HSE06": -0.41}, {"member": "cell 7, O 135 (InGa2)", "r²SCAN": 0.22, "LAK": 0.24, "HSE06": 0.23}, {"member": "cell 7, O 136 (InGa2)", "r²SCAN": -0.83, "LAK": -0.84, "HSE06": -0.86}, {"member": "cell 7, O 171 (Ga3)", "r²SCAN": 0.46, "LAK": 0.49, "HSE06": 0.47}, {"member": "cell 7, O 177 (Ga3)", "r²SCAN": -0.35, "LAK": -0.36, "HSE06": -0.37}, {"member": "cell 7, O 99 (InGa2)", "r²SCAN": -0.24, "LAK": -0.25, "HSE06": -0.25}, {"member": "cell 8, O 102 (Ga3)", "r²SCAN": 0.57, "LAK": 0.58, "HSE06": 0.6}, {"member": "cell 8, O 135 (InGa2)", "r²SCAN": -0.04, "LAK": -0.02, "HSE06": -0.03}, {"member": "cell 8, O 139 (Ga3)", "r²SCAN": -0.31, "LAK": -0.3, "HSE06": -0.33}, {"member": "cell 8, O 155 (Ga3)", "r²SCAN": -0.11, "LAK": -0.1, "HSE06": -0.1}, {"member": "cell 8, O 160 (Ga3)", "r²SCAN": -0.4, "LAK": -0.43, "HSE06": -0.41}, {"member": "cell 8, O 174 (Ga4)", "r²SCAN": -0.05, "LAK": -0.07, "HSE06": -0.05}, {"member": "cell 8, O 79 (InGa2)", "r²SCAN": -0.35, "LAK": -0.35, "HSE06": -0.36}, {"member": "cell 8, O 97 (InGa2)", "r²SCAN": 0.02, "LAK": 0.02, "HSE06": 0.02}], "agreement": {"margin": 0.05, "all methods": {"on_each_member's_sign": {"agree": 54, "disagree": 0, "too_close_to_tell": 10}, "on_each_pair's_order": {"agree": 1832, "disagree": 0, "too_close_to_tell": 184}}, "LAK against r²SCAN": {"on_each_member's_sign": {"agree": 54, "disagree": 0, "too_close_to_tell": 10}, "on_each_pair's_order": {"agree": 1836, "disagree": 0, "too_close_to_tell": 180}, "mean_difference": -0.000312, "mean_absolute_difference_as_percent_of_the_mean_size": 3.7, "mean_absolute_difference_in_changes_between_members_as_percent_of_their_mean_size": 3.8}, "HSE06 against r²SCAN": {"on_each_member's_sign": {"agree": 54, "disagree": 0, "too_close_to_tell": 10}, "on_each_pair's_order": {"agree": 1843, "disagree": 0, "too_close_to_tell": 173}, "mean_difference": -0.000625, "mean_absolute_difference_as_percent_of_the_mean_size": 4.1, "mean_absolute_difference_in_changes_between_members_as_percent_of_their_mean_size": 4.1}}}]}